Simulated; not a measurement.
{"formula": "Sr2ZnBi5", "space_group": "I4mm", "property": "optical response and colour of a metal", "method": {"name": "r²SCAN+rVV10", "program": "dft", "known_error": "In our tests on 21 metals, its reflectance near 633 nm missed the measured one by 4 percentage points in the median, but by 19 to 28 in copper, TiN and AuAl₂, and in an earlier test by 38 in VN."}, "notes": ["The spectrum is that of independent particles, without local fields or spin–orbit coupling. The free electrons' damping isn't calculated, but taken as 0.1 eV. The transitions between bands are smeared by 0.1 eV, and their lifetimes, which would smooth peaks and dips, are left out.", "A reflectance is a flat surface's at normal incidence, and the colour is that of its mirror reflection in daylight. They and ε are means over polarisations. The film is free-standing and has that mean ε, and the sunlight is AM1.5G. The sphere is far smaller than the wavelength, and a value for a range is a mean over photon energy.", "The lowest plasmon is taken as the first energy at which ε₁ rises through zero with an ε₂ under 2, or under 5 if that zero is sharp. The strongest peak of energy loss can lie far higher. Over 8 eV ε₁ often grazes zero, so the plasmon can be many eV wide, and another zero could have counted. Its energy hasn't been tested against measurement."], "values": {"unscreened_plasma_energy_of_free_electrons_eV": 5.28, "least_unscreened_plasma_energy_over_polarisations_eV": 4.12, "polarisation_of_plasmon_and_onset": "across c", "lowest_plasmon_eV": 12.41, "interband_onset_eV": null, "reflectance_percent": {"450 nm": 63, "550 nm": 68, "633 nm": 72, "650 nm": 73}, "permittivity_at_633_nm": {"ε1": -16, "ε2": 14}, "interband_ε2": {"0.5 eV": 107, "0.75 eV": 67, "1 eV": 49, "1.25 eV": 32, "1.5 eV": 24, "2 eV": 13, "3 eV": 8.7, "5 eV": 5.5}, "plasmonic_quality_−ε1/ε2_at_633_nm": 1.1, "colour_CIELAB": {"L*": 86, "a*": 2, "b*": 5, "C*": 6}, "sunlight_absorbed_by_an_opaque_piece_percent": 27, "daylight_through_a_10_nm_film_percent": 32, "width_of_hyperbolic_range_eV": 0.0, "absorption_of_a_small_sphere_in_water_um2_per_um3": {"400 to 700 nm": 19, "700 to 1350 nm": 3.5}, "mean_interband_ε2_from_800_to_2500_nm": 51}, "structure": {"cell": {"a": 7.119, "c": 9.786}, "sites": [["Sr", "4b", 0, 0.5, 0], ["Zn", "2a", 0, 0, 0.107], ["Bi", "2a", 0, 0, 0.4904], ["Bi", "8c", 0.2414, 0.2414, 0.7497]], "relaxed_in": "r²SCAN+rVV10", "starting_structure": "a calculated one from the Alexandria database"}, "ground_state": {"method": "r²SCAN+rVV10", "program": "dft", "energy_above_hull_meV_per_atom": 124, "magnetic_order": "none"}, "notes_on_the_results": {"notes": ["The free electrons' plasma energy is 5.28 eV (5.8 across c and 4.1 along c). The plasmon is given for light polarised across c, where the crystal conducts best. With the transitions between bands, the lowest plasmon lies at 12.41 eV, where that polarisation's ε₁ rises through zero and ε₂, with the free electrons' part, is 0.61.", "For light polarised across c, the ε₂ of the transitions between bands is already over 1 at 0.3 eV, the lowest energy that is looked at, so no onset is given. A clear window, in which it stays under 1 just above the plasmon, is looked for only where the plasmon lies under 5 eV.", "At 633 nm, by axis, ε is −20 + 15i across c and −6.9 + 13i along c. Depending on the polarisation, it reflects 79% across c and 60% along c, a contrast of 19 points.", "The absorption of a small sphere of it in water has no strong, clear peak between 0.5 and 5 eV, but rises to 93 μm² per μm³ by 5 eV. The sphere's plasmon needs ε₁ near −3.5 and a small ε₂.", "From 2.49 eV to 2.89 eV, ε₁ is negative for one polarisation and positive for another. But to count as hyperbolic it has to be larger in size than ε₂ in both, and no such range is 0.05 eV wide. Within that stretch it comes nearest at 2.64 eV, where ε is −11 + 7.7i across c and 2.1 + 11i along c."]}, "run_times": {"this_property": ["r²SCAN+rVV10 single point with independent-particle optics (8 atoms, 6×6×6 k-mesh, 133 bands, k·p interpolation between the k-points): 2.6 min on 4 vCPUs (Intel Xeon)."]}}